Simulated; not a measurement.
{"material": "amorphous SiO₂/largely crystalline HfO₂ with an oxide layer of 75% Ti and 25% V", "family": "dipole layers between amorphous silica and largely crystalline hafnia", "design": {"dopant": "V", "codopant": "Ti", "share": 75}, "added_cations_1e14_per_cm2": {"Ti": 5.44, "V": 1.81}, "method": "Learned potentials made this structure. NEP89 quenched the two films, and PET-MAD relaxed them, and then, with every mass set to 25 u, melted the middle of the stack at 5000 K, held it at 3200 K for 4.5 ps, cooled it to 1400 K in 9 ps and then to 100 K, and relaxed it. r²SCAN at 500 eV (PAW, Γ point, dipole correction) then relaxed it for up to 12 steps, towards 0.12 eV/Å. Atoms tagged 0 stayed where the potentials put them, and those tagged 2 moved as one body. The undoped stacks' and crystalline oxides' values were calculated beforehand in the DFT code, with the same PAW files. A threshold shift is the vacuum step of a blank, which is the same stack with a layer of HfO₂, less this stack's.", "check_against_measurements": "This method missed its check: for six elements, differences between mean shifts were 0.32 V off, where 0.25 was allowed and predicting no change gives 0.44. That supports a large change's direction, and not its size. The other quantities are unchecked. Measured with Ti alone, in other stacks: about +0.25 V for 1 nm of its oxide (Maeng et al., Applied Physics Letters 96, 082905, 2010). No measured shift was compared for V.", "limits": "There is no silicon channel, gate metal or fixed charge, and the layer was put at the interface by hand. The potentials have no explicit long-range electrostatics. PET-MAD's energies favour large dipoles more than r²SCAN's do, so it probably exaggerates differences between layers. The slab's free faces can set its gap. The melt's height is fixed by an assumed volume for each oxide, which the added thickness mostly repeats.", "note": "This is one small glass. Its step scatters from glass to glass by 0.6 to 1.2 V, depending on the layer, so only the mean of many is a prediction. A state's shares are as the DFT code divides it among the atoms, and another division would give other shares.", "zero_of_the_shifts": "The blank only adds HfO₂ to HfO₂, which should shift nothing, yet its vacuum step lies 0.26 ± 0.05 V from that of the stack with no layer, for an unknown cause. So the zero of these shifts is unsure by about that much, and those from the blank were mostly more negative than the measured ones. This layer's mean shift is negative from the blank and positive from the stack with no layer, so the calculation doesn't show which way it moves a threshold.", "threshold_shift_of_all_cells_V": {"mean": -0.18, "standard_error": 0.066, "cells": 126, "mean_from_the_stack_with_no_layer": 0.095}, "r2SCAN": {"vacuum_step_hafnia_less_silica_eV": -1.846, "slab_gap_eV": 2.399, "highest_filled_state_shares": {"Si": 0.0, "O": 0.94, "Hf": 0.03, "Ti": 0.01, "V": 0.02}, "lowest_empty_state_shares": {"Si": 0.0, "O": 0.25, "Hf": 0.04, "Ti": 0.0, "V": 0.71}, "threshold_shift_V": -0.071, "largest_force_left_eV_per_angstrom": 0.114, "dopants": {"Ti": {"effective_coordination_number": 4.32, "oxygen_bond_angstrom": 1.866, "share_of_its_oxygens_on_Si": 0.35, "share_of_its_oxygens_on_Hf": 0.39}, "V": {"effective_coordination_number": 4.15, "oxygen_bond_angstrom": 1.763, "share_of_its_oxygens_on_Si": 0.0, "share_of_its_oxygens_on_Hf": 0.6}}, "Si_O_Si_bridges": 44, "oxygens_on_one_Si": 8, "O_O_bonds": 0}, "structure_from_the_learned_potentials": {"cell_angstrom": [10.5, 10.5, 29.0], "elements": "Si Si O O Si O Si O O O O O Si O O O Si O O O O Si O O Si O O O O O Si O O O O O O Si O O Si O O O Si O O O O O O Si O Si O O O Si O Si Si O Si Si Si Si Si O Si O Si O O O O Hf O Hf O O Hf O O Hf Hf Hf O Hf Hf O Hf O O O O O O O O Hf Hf O O O Hf Hf O Hf O O O O O Hf O O Hf Hf O O O Hf O O O O O Hf O O O Hf Hf O O O O Hf Hf Hf O O O O O O O O O O O Ti O O O V Ti Ti O O O O V Ti O Ti O Ti O", "tags": "1110110010101001010011110011100110001110111001110010000001111010000001102221222211111211211112222121222122122211211222111121112111222122112121211111111111111111111111111", "positions_angstrom": [[10.038, 9.644, 12.54], [0.287, 7.034, 11.028], [9.719, 7.537, 9.904], [8.092, 8.083, 7.701], [0.11, 2.15, 8.924], [8.926, 10.295, 11.56], [3.524, 4.917, 7.727], [3.116, 3.634, 6.782], [0.573, 0.509, 9.193], [4.098, 6.416, 5.235], [4.349, 3.073, 11.403], [0.769, 2.7, 5.806], [0.926, 3.355, 13.624], [2.774, 8.664, 6.205], [2.64, 6.227, 7.368], [7.427, 1.299, 9.86], [5.498, 5.743, 5.867], [0.016, 5.471, 11.285], [1.29, 6.825, 5.279], [4.812, 10.078, 5.799], [2.228, 9.292, 10.222], [4.73, 3.54, 9.916], [10.457, 8.112, 12.201], [2.79, 1.274, 10.484], [6.309, 0.128, 5.993], [5.06, 5.32, 7.374], [4.486, 7.839, 10.753], [1.902, 6.96, 10.84], [3.5, 4.386, 9.248], [6.863, 2.955, 7.436], [2.055, 2.389, 6.762], [5.139, 2.224, 9.054], [2.927, 8.604, 12.684], [10.346, 6.828, 7.62], [1.585, 2.335, 8.32], [8.13, 5.674, 8.714], [2.077, 2.904, 12.58], [7.416, 0.378, 11.281], [3.832, 0.904, 12.932], [6.619, 6.899, 5.811], [9.732, 4.07, 11.341], [10.25, 2.933, 10.283], [6.949, 6.903, 10.626], [3.594, 10.123, 8.234], [2.75, 7.057, 5.974], [8.185, 4.472, 11.107], [5.962, 4.564, 9.942], [6.482, 9.552, 11.018], [6.418, 1.572, 5.234], [9.166, 7.465, 5.379], [6.954, 1.169, 12.655], [3.431, 10.082, 6.628], [10.021, 4.987, 5.869], [7.791, 7.989, 6.094], [2.642, 0.963, 6.264], [6.151, 4.342, 5.26], [6.517, 0.387, 7.578], [2.94, 8.168, 11.124], [0.77, 0.157, 12.833], [2.278, 0.165, 9.414], [3.228, 1.999, 11.88], [9.66, 3.036, 7.789], [7.297, 5.402, 10.108], [9.029, 7.041, 8.541], [10.364, 6.546, 6.009], [6.956, 3.012, 5.803], [6.589, 1.735, 8.464], [8.534, 3.008, 5.407], [9.867, 3.431, 6.214], [4.834, 4.159, 16.49], [6.005, 8.023, 11.332], [7.341, 9.453, 5.541], [5.934, 7.365, 23.76], [8.326, 9.114, 21.753], [3.126, 0.364, 23.707], [2.839, 2.072, 19.619], [5.604, 2.115, 21.949], [9.743, 0.361, 22.238], [5.933, 0.365, 23.76], [3.076, 9.116, 21.75], [9.286, 8.451, 15.818], [9.453, 7.381, 20.138], [1.754, 3.929, 19.804], [0.27, 3.832, 18.393], [0.377, 7.312, 18.398], [7.077, 9.114, 23.337], [4.222, 7.56, 20.116], [8.136, 2.245, 19.668], [4.492, 7.365, 22.233], [4.237, 3.779, 20.056], [2.808, 9.22, 19.674], [5.293, 3.309, 13.963], [0.733, 2.205, 14.749], [5.604, 5.614, 21.948], [3.076, 2.116, 21.751], [0.684, 0.361, 23.763], [3.076, 5.618, 21.751], [4.323, 6.134, 14.581], [8.374, 3.866, 23.712], [8.118, 5.548, 19.6], [1.829, 5.612, 23.338], [5.933, 3.866, 23.762], [0.354, 9.113, 21.95], [10.207, 10.416, 16.374], [7.078, 5.614, 23.338], [1.829, 2.112, 23.338], [9.226, 6.162, 15.362], [7.078, 2.114, 23.338], [0.684, 3.863, 23.766], [3.124, 3.864, 23.706], [4.68, 5.786, 18.531], [1.232, 9.192, 18.324], [8.325, 2.116, 21.754], [5.493, 3.736, 18.39], [2.202, 10.256, 15.149], [3.125, 7.365, 23.709], [9.741, 7.362, 22.238], [4.492, 3.866, 22.234], [4.158, 0.368, 20.047], [9.622, 5.668, 18.322], [1.784, 7.24, 19.822], [2.972, 5.605, 19.612], [0.353, 5.612, 21.951], [1.586, 0.468, 19.955], [1.538, 5.508, 17.725], [9.128, 8.554, 17.882], [0.353, 2.113, 21.953], [5.302, 0.449, 17.687], [9.488, 3.854, 20.105], [9.153, 0.264, 19.886], [0.685, 7.362, 23.763], [1.83, 9.111, 23.337], [9.741, 3.862, 22.239], [6.586, 1.816, 18.493], [8.374, 7.365, 23.713], [8.375, 0.363, 23.711], [6.886, 7.178, 19.411], [0.225, 0.501, 18.306], [4.493, 0.366, 22.235], [8.121, 8.916, 19.587], [5.604, 9.115, 21.947], [5.643, 7.388, 16.89], [8.325, 5.616, 21.753], [7.354, 4.63, 17.594], [6.741, 5.552, 15.031], [1.245, 4.792, 14.364], [6.92, 3.931, 19.942], [4.744, 9.061, 14.799], [0.56, 7.457, 16.299], [6.107, 7.712, 12.914], [4.121, 9.082, 18.055], [3.426, 9.859, 13.871], [9.578, 9.563, 14.128], [4.144, 2.09, 18.036], [7.719, 3.002, 15.115], [5.315, 7.657, 18.447], [5.866, 7.62, 14.709], [8.207, 4.571, 15.968], [10.01, 3.475, 12.816], [6.487, 9.526, 18.625], [9.436, 2.19, 18.201], [7.394, 8.326, 15.354], [5.192, 4.77, 14.969], [0.581, 0.414, 14.738], [1.426, 2.098, 18.028], [0.478, 5.594, 15.815], [10.077, 4.077, 16.392], [6.444, 1.934, 14.334], [5.825, 0.964, 15.807]]}, "structure_after_r2SCAN": {"cell_angstrom": [10.5, 10.5, 29.0], "elements": "Si Si O O Si O Si O O O O O Si O O O Si O O O O Si O O Si O O O O O Si O O O O O O Si O O Si O O O Si O O O O O O Si O Si O O O Si O Si Si O Si Si Si Si Si O Si O Si O O O O Hf O Hf O O Hf O O Hf Hf Hf O Hf Hf O Hf O O O O O O O O Hf Hf O O O Hf Hf O Hf O O O O O Hf O O Hf Hf O O O Hf O O O O O Hf O O O Hf Hf O O O O Hf Hf Hf O O O O O O O O O O O Ti O O O V Ti Ti O O O O V Ti O Ti O Ti O", "tags": "1110110010101001010011110011100110001110111001110010000001111010000001102221222211111211211112222121222122122211211222111121112111222122112121211111111111111111111111111", "positions_angstrom": [[9.968, 9.497, 12.362], [0.285, 6.898, 10.979], [9.713, 7.494, 9.911], [8.092, 8.083, 7.701], [0.099, 2.098, 8.873], [8.867, 10.104, 11.352], [3.524, 4.917, 7.727], [3.116, 3.634, 6.782], [0.545, 0.455, 9.057], [4.098, 6.416, 5.235], [4.252, 2.993, 11.325], [0.769, 2.7, 5.806], [0.838, 3.221, 13.514], [2.774, 8.664, 6.205], [2.64, 6.227, 7.368], [7.447, 1.295, 9.818], [5.498, 5.743, 5.867], [-0.015, 5.341, 11.204], [1.29, 6.825, 5.279], [4.812, 10.078, 5.799], [2.093, 9.14, 10.042], [4.687, 3.506, 9.878], [10.465, 7.959, 12.174], [2.739, 1.114, 10.449], [6.309, 0.128, 5.993], [5.06, 5.32, 7.374], [4.416, 7.781, 10.516], [1.888, 6.809, 10.765], [3.467, 4.381, 9.239], [6.863, 2.955, 7.436], [2.055, 2.389, 6.762], [5.121, 2.197, 9.022], [2.901, 8.555, 12.495], [10.346, 6.828, 7.62], [1.585, 2.335, 8.32], [8.13, 5.674, 8.714], [1.976, 2.776, 12.465], [7.386, 0.271, 11.136], [3.785, 0.841, 12.885], [6.619, 6.899, 5.811], [9.662, 3.965, 11.274], [10.191, 2.807, 10.255], [6.907, 6.867, 10.575], [3.594, 10.123, 8.234], [2.75, 7.057, 5.974], [8.13, 4.411, 11.054], [5.918, 4.53, 9.925], [6.39, 9.515, 10.81], [6.418, 1.572, 5.234], [9.166, 7.465, 5.379], [6.93, 1.029, 12.516], [3.431, 10.082, 6.628], [10.021, 4.987, 5.869], [7.791, 7.989, 6.094], [2.642, 0.963, 6.264], [6.151, 4.342, 5.26], [6.517, 0.387, 7.578], [2.882, 8.071, 10.949], [0.677, 0.034, 12.665], [2.228, 0.066, 9.332], [3.162, 1.899, 11.802], [9.66, 3.036, 7.789], [7.258, 5.367, 10.066], [9.029, 7.041, 8.541], [10.364, 6.546, 6.009], [6.956, 3.012, 5.803], [6.589, 1.735, 8.464], [8.534, 3.008, 5.407], [9.867, 3.431, 6.214], [4.609, 4.054, 16.174], [5.904, 7.999, 11.149], [7.341, 9.453, 5.541], [5.631, 7.21, 23.426], [8.023, 8.959, 21.419], [2.823, 0.209, 23.373], [2.57, 1.925, 19.28], [5.302, 1.96, 21.615], [9.44, 0.206, 21.904], [5.63, 0.21, 23.426], [2.774, 8.96, 21.416], [9.093, 8.31, 15.538], [9.177, 7.227, 19.814], [1.475, 3.767, 19.49], [0.002, 3.666, 18.078], [0.114, 7.174, 18.133], [6.774, 8.959, 23.003], [3.963, 7.421, 19.783], [7.851, 2.093, 19.338], [4.189, 7.21, 21.899], [3.952, 3.607, 19.722], [2.541, 9.069, 19.346], [5.184, 3.214, 13.686], [0.658, 2.066, 14.63], [5.302, 5.459, 21.614], [2.773, 1.96, 21.417], [0.381, 0.206, 23.429], [2.773, 5.463, 21.417], [4.158, 6.016, 14.225], [8.071, 3.71, 23.378], [7.845, 5.386, 19.256], [1.526, 5.456, 23.004], [5.63, 3.71, 23.428], [0.051, 8.958, 21.616], [9.978, 10.281, 16.122], [6.776, 5.459, 23.004], [1.526, 1.957, 23.004], [9.056, 6.056, 15.073], [6.775, 1.958, 23.004], [0.381, 3.707, 23.432], [2.821, 3.709, 23.372], [4.424, 5.621, 18.259], [0.959, 9.044, 18.046], [8.023, 1.96, 21.42], [5.221, 3.575, 18.066], [2.041, 10.099, 15.004], [2.823, 7.21, 23.375], [9.438, 7.207, 21.904], [4.19, 3.71, 21.9], [3.897, 0.218, 19.706], [9.366, 5.525, 17.981], [1.527, 7.093, 19.536], [2.687, 5.443, 19.272], [0.051, 5.457, 21.617], [1.32, 0.324, 19.653], [1.309, 5.371, 17.453], [8.88, 8.421, 17.589], [0.05, 1.958, 21.619], [5.027, 0.284, 17.369], [9.205, 3.712, 19.77], [8.867, 0.115, 19.574], [0.382, 7.207, 23.429], [1.527, 8.956, 23.003], [9.438, 3.707, 21.905], [6.301, 1.641, 18.198], [8.072, 7.21, 23.379], [8.072, 0.208, 23.377], [6.628, 7.024, 19.111], [-0.055, 0.352, 18.038], [4.19, 0.211, 21.901], [7.837, 8.755, 19.262], [5.301, 8.96, 21.613], [5.392, 7.189, 16.611], [8.023, 5.461, 21.419], [7.11, 4.499, 17.307], [6.563, 5.475, 14.774], [1.192, 4.67, 14.205], [6.639, 3.776, 19.618], [4.555, 8.963, 14.766], [0.369, 7.34, 16.049], [5.907, 7.753, 12.74], [3.844, 8.92, 17.726], [3.315, 9.769, 13.749], [9.405, 9.471, 13.905], [3.869, 1.933, 17.684], [7.557, 2.916, 14.885], [5.053, 7.515, 18.156], [5.662, 7.518, 14.509], [8.023, 4.488, 15.703], [9.904, 3.364, 12.751], [6.198, 9.335, 18.3], [9.158, 2.047, 17.878], [7.196, 8.204, 15.145], [5.027, 4.667, 14.664], [0.445, 0.282, 14.554], [1.152, 1.939, 17.716], [0.308, 5.488, 15.57], [9.879, 3.954, 16.085], [6.301, 1.825, 14.111], [5.65, 0.865, 15.542]]}, "run_times": ["melt and quench of 2 cells with the learned potential PET-MAD, 64 runs (169 atoms): 1,965 to 6,290 s each on 4 vCPUs (AMD EPYC, Intel Xeon).", "r²SCAN relaxation, 128 runs (169 atoms): 113 to 1,026 s each on 16 vCPUs (AMD EPYC, Intel Xeon).", "HSE06 single point, 4 runs (169 atoms): 698 to 1,092 s each on 16 vCPUs (AMD EPYC, Intel Xeon)."]}